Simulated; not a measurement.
{"formula": "Li4TaN3", "space_group": "Ibca", "property": "orbital make-up of the electronic states", "method": {"name": "r²SCAN, with Löwdin's projections of the states", "program": "our DFT code", "known_error": "In our tests on 61 crystals, our DFT code and VASP agreed within 0.05 eV on a centre and 1 point on a share nine times in ten, but another choice of orbitals often changes a share by 10 to 60% of itself, and typically moves a centre by 0.1 eV, or by 0.3 for an early metal's d and 0.7 for a metal's p."}, "notes": ["Our DFT code projects the states on free atoms' orbitals, made orthogonal by Löwdin's method, and our own script averages over energy, so counts and shares are approximate.", "A shell's centre is the mean energy of the middle 80% of its filled states, over all its element's atoms, and its marks are the means around their 10% and 90% points. Its count includes its share of the bonds, so a formally empty shell has one too.", "What a shell has below the lowest energy that is counted, as in the 2s bands of N, O and F, is left out, so its count can be short.", "Energies are from the valence-band top, and states are counted down to −12 eV. A shell may have gaps between its marks, so its centre is a mean and needn't be a level. Weight in a distant band can pull a mark far out, and the centre too.", "The shares of the highest filled and the lowest empty state are means over any states that are degenerate with them. Those within 0.3 eV can differ, since a flatter band nearby can outweigh that state.", "The rest of the states lies in shells that aren't named, such as most elements' outer s, or in no orbital, as between the atoms. Most metals' empty p shells aren't projected on, so their neighbours' counts and shares take in part of that weight.", "These states are calculated without spin–orbit coupling, which would split Ta 5d.", "The remaining notes are on the crystal's structure and ground state.", "The gap in r²SCAN is typically 20 to 30% too narrow, by our tests."], "structure": {"cell": {"a": 4.886, "b": 9.678, "c": 14.094}, "sites": [["Li", "8c", 0.093, 0, 0.25], ["Li", "8e", 0, 0.25, 0.2257], ["Li", "16f", 0.0239, 0.0354, 0.0854], ["Ta", "8e", 0, 0.25, 0.419], ["N", "8d", 0.25, 0.3659, 0], ["N", "16f", 0.1819, 0.1246, 0.8364]], "relaxed_in": "r²SCAN", "starting_structure": "a measured one from the Crystallography Open Database"}, "values": {"filled_shells": {"Ta 5d": {"electrons_per_atom": 2.9, "centre_eV": -2.67, "lower_mark_eV": -3.6, "upper_mark_eV": -1.3}, "N 2p": {"electrons_per_atom": 4.5, "centre_eV": -1.71, "lower_mark_eV": -3.4, "upper_mark_eV": -0.4}}, "shares_within_0.3_eV_of_the_valence_band_top_percent": {"N 2p": 93, "Ta 5d": 1, "the rest": 5}, "shares_within_0.3_eV_of_the_conduction_band_bottom_percent": {"Ta 5d": 60, "N 2p": 12, "the rest": 28}, "shares_of_the_highest_filled_state_percent": {"N 2p": 95, "Ta 5d": 1, "the rest": 4}, "shares_of_the_lowest_empty_state_percent": {"Ta 5d": 69, "N 2p": 5, "the rest": 26}}, "ground_state": {"method": "r²SCAN", "program": "our DFT code", "energy_above_hull_meV_per_atom": 0, "magnetic_order": "none"}, "run_times": {"this_property": ["Our DFT code, r²SCAN single point with density of states (32 atoms, 6×6×6 k-mesh, 13×13×13 k-mesh for the density of states): 77 s on 16 vCPUs (AMD EPYC)."]}}